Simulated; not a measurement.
{"formula": "CaGeSe2", "space_group": "Pm", "property": "Pockels effect", "method": {"name": "r²SCAN perturbation theory for χ⁽²⁾, the Raman tensors and the Born charges, and r²SCAN+rVV10 finite displacements for the vibrations at Γ, in a clamped cell at 0 K and at low optical frequency", "program": "The DFT code, with our own scripts for combining those by Veithen, Gonze and Ghosez's formula", "known_error": "In our tests on three crystals whose gaps in r²SCAN are under 1.5 eV, CdSe's r was 0.9 times the measured one, GaAs's 1.4 times, and CuCl's had the wrong sign."}, "notes": ["r is in Voigt's notation, with x along a, y along b and z normal to both. Symmetry gives the entries that aren't listed, and all change sign in the inverted crystal.", "Each largest value is over all polarisations of the light and directions of the field. The field's sense, which isn't given, is the one that makes r positive, and its parts' signs follow that.", "A field E changes the refractive index n by −n³rE/2.", "A direction in square brackets is a lattice vector's.", "The electrons' and the ions' parts are given for the six largest entries only."], "caution": "The crystal's structure or ground state is in some doubt; see the notes after the results.", "structure": {"cell": {"a": 4.203, "b": 4.056, "c": 5.879, "beta": 91.19}, "sites": [["Ca", "1a", 0, 0, 0], ["Ge", "1b", 0.4433, 0.5, 0.5369], ["Se", "1a", 0.0406, 0, 0.5036], ["Se", "1b", 0.4957, 0.5, 0.9758]], "relaxed_in": "r²SCAN+rVV10", "starting_structure": "a calculated one from the Alexandria database"}, "values": {"largest_r_pm_per_V": 71.8, "largest_n3r_pm_per_V": 2868, "largest_n3r_over_the_permittivity_along_the_field_pm_per_V": 70.2, "of_the_largest_r": {"light_polarised": "along [110]", "field": "at θ = 88° from z and φ = 80° from x", "electrons_part_pm_per_V": 16.2, "ions_part_pm_per_V": 55.6, "clamped_permittivity_along_the_field": 58.0, "vibrations_that_give_most": [{"frequency_cm-1": 79, "part_pm_per_V": 54.2, "kinetic_energy": "59% on Ge and 40% on Se"}]}, "of_the_largest_n3r": {"light_polarised": "at θ = 90° from z and φ = 130° from x", "field": "at θ = 88° from z and φ = −80° from x", "refractive_index": 3.438, "r_pm_per_V": 70.6, "electrons_part_pm_per_V": 16.1, "ions_part_pm_per_V": 54.5, "vibrations_that_give_most": [{"frequency_cm-1": 79, "part_pm_per_V": 53.3, "kinetic_energy": "59% on Ge and 40% on Se"}]}, "of_the_largest_n3r_over_the_permittivity": {"light_polarised": "at θ = 90° from z and φ = 52° from x", "field": "at θ = 83° from z and φ = −155° from x", "refractive_index": 3.452, "r_pm_per_V": 39.9, "electrons_part_pm_per_V": 14.1, "ions_part_pm_per_V": 25.8, "clamped_permittivity_along_the_field": 23.4, "vibrations_that_give_most": [{"frequency_cm-1": 79, "part_pm_per_V": 22.4, "kinetic_energy": "59% on Ge and 40% on Se"}]}, "r_pm_per_V": {"r62": -70.6, "r33": 20.9, "r11": -13.1, "r21": -12.6, "r31": 4.45, "r13": -3.4, "r42": 2.46, "r23": -1.38, "r51": -0.46, "r53": -0.35}, "electrons_parts_pm_per_V": {"r62": -15.0, "r33": 7.08, "r11": -4.19, "r21": -11.7, "r31": 0.14, "r13": -0.28}, "ions_parts_pm_per_V": {"r62": -55.6, "r33": 13.8, "r11": -8.91, "r21": -0.84, "r31": 4.31, "r13": -3.11}, "refractive_indices_for_light_polarised": {"at θ = 6° from z and φ = 180° from x": 2.972, "at θ = 84° from z and φ = 0° from x": 3.211, "along b": 3.629}}, "ground_state": {"method": "r²SCAN+rVV10", "program": "dft", "energy_above_hull_meV_per_atom": 37, "magnetic_order": "none"}, "notes_on_the_results": {"notes": ["The electrons' response keeps r²SCAN's own gap, which is about 1.0 eV on its k-mesh, though a mesh can miss the band edges. The cell is clamped, as above its acoustic resonances, so the part that a piezoelectric strain adds is left out.", "The remaining notes are on the crystal's structure and ground state.", "At its size, the gap in r²SCAN+rVV10 is typically 20 to 40% too narrow, by our tests, and can be under half the real one."]}, "run_times": {"this_property": ["r²SCAN DFPT Raman tensors and χ⁽²⁾ with their ground state (4 atoms, 144 k-points, 700-point k-mesh for the density and further k-points of its own for the field's response): 15 min on 16 vCPUs (Intel Xeon).", "r²SCAN+rVV10 finite-difference Γ-point phonons with their ground state (4 atoms, 216 k-points): 3.4 min on 4 vCPUs (Intel Xeon Platinum 8175M).", "r²SCAN DFPT permittivity and Born charges with their ground state (4 atoms, 216 k-points, 1,458-point k-mesh for the density and further k-points of its own for the field's response): 4.1 min on 4 vCPUs (Intel Xeon 6975P-C).", "Together these used 4.4 vCPU-hours."]}}